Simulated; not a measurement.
{"formula": "Ba2CaPd3O6", "space_group": "Fmmm", "property": "point defect", "of": {"defect": "Ba on Ca's site"}, "method": {"name": "HSE06 supercell at one k-point, with the atoms held where r²SCAN left them after a search in PBEsol, and corrected for its size", "program": "VASP 6.6.1, with our DFT code for the band gap and the permittivities, and pydefect 0.10.1 for the correction"}, "notes": ["Charges from +2 to −2 were calculated, in a supercell of 96 atoms whose images lie 11.5 Å apart. There, at one mean-value k-point, away from Γ, VASP relaxed 15 defect structures with PBEsol, and then, with r²SCAN, the best at each charge that the defect held. A relaxation stops, often at its first step in the second functional, once it is predicted to gain under 4 meV more in the first or 8 meV in the second, and that gain is counted. One that runs out of steps may have up to 50 meV left. The size correction (after Kumagai and Oba) uses a static permittivity of 12 to 67 by axis.", "An electron that might trap itself beside it wasn't sought.", "The remaining notes are on the crystal's structure and ground state.", "In our tests on compounds of Rh, Ir, Pd, Pt or Au with oxygen or a halogen, the gap in r²SCAN was typically 30 to 50% narrower than HSE06's, which may itself be too wide."], "caution": "Some of these results are doubtful; see the notes after them.", "values": {"stable_charges": null, "transition_levels": null}, "structure": {"cell": {"a": 8.768, "b": 11.472, "c": 15.015}, "sites": [["Ba", "8f", 0.25, 0.25, 0.25], ["Ba", "8h", 0, 0.2319, 0], ["Ca", "8i", 0, 0, 0.3291], ["Pd", "8g", 0.3257, 0, 0], ["Pd", "16n", 0.1584, 0, 0.1516], ["O", "16m", 0, 0.1175, 0.1947], ["O", "32p", 0.1875, 0.1171, 0.3986]], "relaxed_in": "r²SCAN", "starting_structure": "a measured one from the Crystallography Open Database"}, "ground_state": {"method": "r²SCAN", "program": "our DFT code", "energy_above_hull_meV_per_atom": 0, "magnetic_order": "none"}, "notes_on_the_results": {"notes": ["VASP then ran HSE06 on three of the defect's structures and on the perfect cell, with the atoms held. Those are the states that were stable in r²SCAN or might become so, and the hybrid hasn't tested any other charge. The valence-band top is the perfect cell's highest level, moved by r²SCAN's step from its k-point to the true top, and the gap of 3.1 eV is HSE06's by our DFT code.", "Its levels in HSE06 aren't settled, since the study in r²SCAN, with self-interaction taken out, traps a hole on it, and the hybrid binds it less than that study does, and by under 0.6 eV if at all, on a structure from that study.", "Counting from the valence-band top, the study from r²SCAN's energies, in the same gap, has (+1/0) at 0.34 eV; (0/−1) at 2.20 eV. That study's energy at a charge of +1 isn't plain r²SCAN's, whose self-interaction tends to spread a carrier. The trapped hole's energy is taken from its orbital, as calculated in the same structure without that carrier. Not all of that study's levels are settled.", "These further numbers aren't settled. By HSE06's own states, at +1, 0 and −1, (+1/0) lies 0.29 eV above the valence-band top, and (0/−1) lies 0.91 eV below the conduction-band bottom. The energy of so spread a hole depends on the cell. At its one k-point, the perfect crystal's highest filled level lies 0.02 eV below the valence-band top, and the hole gains up to 0.09 eV by exchange with itself."], "on_the_method": {"known_error": "This sort of defect wasn't checked systematically, but donors' levels deeper than 0.1 eV were 0.3 eV from measured ones on average, and anion vacancies' 0.5 eV."}}, "run_times": {"this_property": ["Our DFT code, r²SCAN single point (24 atoms, 32 k-points): 20 s on 4 vCPUs (Intel Xeon).", "Our DFT code, HSE06 single point with band energies (24 atoms, 32 k-points, bands at 5 k-points): 2.7 min on 16 vCPUs (AMD EPYC).", "Our DFT code, r²SCAN single point with band energies (24 atoms, 63 k-points, bands at 4 k-points): 27 s on 4 vCPUs (Intel Xeon).", "Our DFT code, r²SCAN DFPT Γ-point phonons, permittivity and Born charges with their ground state (24 atoms, 45 k-points, further k-points of its own for the field's response): 1.9 min on 16 vCPUs (AMD EPYC).", "Our DFT code, r²SCAN DFPT Γ-point phonons with their ground state (24 atoms, 189 k-points): 3.7 min on 16 vCPUs (AMD EPYC).", "pydefect, finite-size charge corrections, 23 runs: 2 to 13 s each on 4 vCPUs, summing to 88 s.", "Its runs, timed or not, include those on the perfect crystal, and the semilocal search for the defect's structures."]}}